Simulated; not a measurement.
{"fragment": "C", "formula": "C", "face": "Al₃Sc(111)", "about": "Part of a network of reactions for the thermal atomic layer deposition of Al3Sc on itself. The slab was cut from the crystal at rev-vdW-DF2's lattice (a = 4.094 Å), and is 7.3 Å thick, with its lowest 50% of atoms held and Al and Sc outermost. In rev-vdW-DF2 it had the lowest surface energy of 9 endings of 5 low-index faces that aren't polar, each in its smallest cell, at chemical potentials midway between those of the film's equilibria with its two neighbouring solids. In rev-vdW-DF2's tests of this slab with Cl, CO and an adatom, a finer k-mesh than the energies' moved an energy of adsorption by up to 0.03 eV (2.3%), a wider cell (where the site was the same) by 0.04 eV (2.8%), and more held layers by 0.11 eV (7.6%), where the percentages are of those energies' mean size.", "method": "Plane-wave PAW DFT. rev-vdW-DF2 made the structures and vibrations, from starts that learned potentials proposed, and r²SCAN+rVV10, optB88-vdW and RPBE are single points on those structures. optB88-vdW is close kin to rev-vdW-DF2, so their agreement shows little, and RPBE has no dispersion, so it binds large fragments too weakly. A star marks what is adsorbed. Each fragment is alone in its cell on a clean face, where a film that grows is crowded and rough. Energies are electronic, with no zero-point energy unless they say so. The slab is Al48Sc16, with its lowest 32 atoms held, in a cell of 1.16 nm² by 20 Å, with a dipole correction. Its k-mesh is 2×2 shifted for structures and 3×3 shifted for energies, which are extrapolated from a Gaussian smearing of 0.2 eV. Each energy had a search for lower electronic states. rev-vdW-DF2's also tested for a magnet, and the other methods have spin only where it found one. Free molecules and solids were relaxed in rev-vdW-DF2 too, in cells and meshes of their own, and each method has one cutoff for them and the slab. Atoms count as bonded within 1.22 times the sum of their covalent radii plus 0.1 Å, and hollows of different stacking aren't told apart. Wavenumbers are with the slab held still, so by the reduced mass the stretch of a bond to one of its atoms is too low, by up to about half where that atom is much the lighter.", "search": "The learned potential PET-MAD relaxed 32 starts, which were made by docking it at random sites. Another learned potential relaxed 48 more starts. DFT relaxed 2 of the proposed structures.", "known_errors": ["Against 9 binding energies of H, O and small molecules on Ru, Rh and Ir, derived from measurements, the mean absolute error was 0.33 eV (29% of the mean size) in rev-vdW-DF2, 0.49 (43%) in r²SCAN+rVV10, 0.33 (29%) in optB88-vdW and 0.29 (25%) in RPBE. In rev-vdW-DF2, all of them were too strong. RPBE's error is mostly that of NH₃ and two alkanes, which it binds too weakly or not at all. In rev-vdW-DF2, 7 differences between them of over 0.2 eV (0.61 on average) were 25% off, and 100% had the right sign. So rev-vdW-DF2 missed our pass mark (0.2 eV and 25%, with differences under 50% off and 85% right in sign). Trends between faces are barely tested. No measured case had a halogen, a precursor or a large ligand, or was on Mo or a compound.", "A random 75 early fragments were searched again, about three times as hard and from another seed. In rev-vdW-DF2 that found a state over 0.1 eV lower (3% of a mean formation energy) in 6 of them, by at most 0.8 eV. The larger ones among them had had about 50 to 65 starts on PET-MAD, where later ones have 112."], "formation_energy_eV": {"reaction": "CH4(g) → C* + 2 H2(g)", "rev-vdW-DF2": 1.32, "r²SCAN+rVV10": 1.51, "optB88-vdW": 1.24, "RPBE": 1.84, "range": "0.60 eV, 41% of their mean size (0.27 eV without RPBE)", "signs": "agree"}, "in_rev-vdW-DF2": {"bonded": "C to 4 Al and 2 Sc", "bonds_to_the_slab_Å": {"C1–Al(s)": [2.06, 2.07, 2.08, 2.08], "C1–Sc(s)": [2.13, 2.2]}, "bader_charge_e": -3.0, "work_function_eV": {"clean": 4.43, "with_it": 4.39}, "d_band_centre_of_the_bonded_atoms_when_clean_eV": 1.93, "largest_move_of_a_slab_atom_Å": 0.18, "wavenumbers_cm-1": "500 524 581", "poses_and_their_eV_above_it_on_the_structures_mesh": [["C to 4 Al and 2 Sc", 0.0], ["C to 3 Al and 1 Sc", 0.6]], "structure_Å": "C1 0.00 0.00 -1.25; Sc(s) 1.52 0.88 -2.57; Al(s) -1.43 0.85 -2.46; Al(s) 0.01 -1.67 -2.46; Sc(s) -1.54 -0.89 -0.06; Al(s) 1.47 -0.85 -0.03; Al(s) 0.01 1.69 -0.02"}, "doubts": ["Some of these results are doubtful; see the notes after them."], "notes_on_the_results": {"doubts": ["It has an atom of C sunk below the slab's outer ones, and lies 0.60 eV in rev-vdW-DF2 under its lowest pose without that. Sites under a face weren't sought, so another face's or fragment's may have been missed."]}, "run_times": ["a search for a fragment's poses with the learned potential PET-MAD (65 atoms): 92 s on 16 vCPUs (AMD EPYC).", "relaxations with a learned potential, and not DFT (65 atoms): 6 s on one shared H100.", "rev-vdW-DF2 relaxation of a slab, 3 runs (64 to 65 atoms): 17 to 54 s each on 16 vCPUs (AMD EPYC, Intel Xeon).", "rev-vdW-DF2 single point on a slab, with a search for lower electronic states, 3 runs (64 to 65 atoms): 16 to 190 s each on 16 vCPUs (AMD EPYC).", "r²SCAN+rVV10 single point on a slab, with a search for lower electronic states, 2 runs (64 to 65 atoms): 73 to 102 s each on 16 vCPUs (AMD EPYC).", "optB88-vdW single point on a slab, with a search for lower electronic states, 2 runs (64 to 65 atoms): 27 to 30 s each on 16 vCPUs (AMD EPYC).", "RPBE single point on a slab, with a search for lower electronic states, 2 runs (64 to 65 atoms): 19 to 22 s each on 16 vCPUs (AMD EPYC).", "rev-vdW-DF2 force constants of an adsorbate by finite differences in the DFT code (65 atoms): 46 s on 16 vCPUs (AMD EPYC)."]}